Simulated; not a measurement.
{"formula": "K8OBr3Cl3", "space_group": "R-3m", "property": "relaxed structure and formation energy", "method": {"name": "r²SCAN+rVV10", "program": "dft"}, "notes": ["A learned potential took the relaxation's first steps, and DFT finished it. No distortion of lower symmetry was looked for, except any that an order of spins or orbitals brings, so the crystal may be unstable against one.", "The hull is built from a list of measured and predicted phases of these elements, in the same method. Most of those were relaxed by a learned potential and then loosely by DFT, which in a few left the potential's cell as it was.", "A label such as K1 counts that element's sites, in the structure's order.", "The formation energy is relative to bcc K, O₂ molecules, solid Br₂ and Cl₂ molecules.", "Our list of phases has no other structure of this formula, so none was compared.", "The gap in r²SCAN+rVV10 is typically 20 to 30% too narrow, by our tests."], "values": {"formation_energy_eV_per_atom": -1.933, "energy_above_hull_meV_per_atom": 22, "cohesive_energy_eV_per_atom": 3.17, "band_gap_eV": 2.14, "gap_is_direct": true, "least_direct_gap_eV": 2.14, "density_g_per_cm3": 2.21, "volume_Å3_per_atom": 33.82, "magnetic_order": "none", "dimensions_of_bonding": 3, "is_polar": false, "nearest_neighbours_Å": {"K–O": 2.61, "K–Cl": 3.11, "K–Br": 3.22}, "neighbours": {"K1": "3 Cl at 3.11 Å and 3 Br at 3.22 Å [KCl₃Br₃ octahedron]", "K2": "1 O at 2.61 Å, 2 Cl at 3.16 Å and 2 Br at 3.27 Å [KOCl₂Br₂ square pyramid]", "O": "6 K at 2.61 Å", "Br": "6 K (2 at 3.22 and 4 at 3.27 Å)", "Cl": "6 K (2 at 3.11 and 4 at 3.16 Å)"}, "shortest_distances_of_other_pairs_Å": {"K–K": 3.66}, "lowest_mixture_of_other_formulas": [{"formula": "K6OBr4", "space_group": "R-3c", "share_of_atoms": 0.55, "formation_energy_eV_per_atom": -1.779, "structure_is_by_analogy": true}, {"formula": "KCl", "space_group": "Fm-3m", "share_of_atoms": 0.4, "formation_energy_eV_per_atom": -2.288, "structure_is_from": "the Materials Project"}, {"formula": "K2O", "space_group": "Fm-3m", "share_of_atoms": 0.05, "formation_energy_eV_per_atom": -1.214, "structure_is_from": "the Materials Project"}], "energy_above_that_mixture_meV_per_atom": 22}, "structure": {"cell": {"a": 8.87, "c": 22.338}, "sites": [["K", "6c", 0, 0, 0.2544], ["K", "18h", 0.1399, 0.8601, 0.0664], ["O", "3a", 0, 0, 0], ["Br", "9d", 0.5, 0, 0.5], ["Cl", "9e", 0.5, 0, 0]], "relaxed_in": "r²SCAN+rVV10", "before_relaxation": {"source": "a calculated one from the Alexandria database", "space_group": "R-3m", "cell": {"a": 9.079, "c": 22.83}, "sites": [["K", "6c", 0, 0, 0.2544], ["K", "18h", 0.139, 0.861, 0.0661], ["O", "3a", 0, 0, 0], ["Br", "9d", 0.5, 0, 0.5], ["Cl", "9e", 0.5, 0, 0]]}}, "notes_on_the_results": {"notes": ["No moments survive from a start with parallel spins.", "The band gap is direct, at Γ."], "on_the_method": {"known_error": "On compounds with a large volume per atom in our tests, it missed measured formation enthalpies by 0.06 eV per atom and volumes by 1.7% on average. Its competing phases and elements may have used any of our builds. Put on one zero, their energies agreed within 0.13 meV per atom in nine of ten, but about one magnetic run in fifty ended in another state."}}, "run_times": {"relaxation_and_ground_state": ["The learned potential PET-MAD, first guess at the structure, which DFT may not use (15 atoms): 17 s on 4 vCPUs (Intel Xeon).", "r²SCAN+rVV10 single point (15 atoms, 16 k-points, spin-polarised): 9 s on 4 vCPUs (AMD EPYC).", "r²SCAN+rVV10 single point (15 atoms, 108 k-points): 6 s on 16 vCPUs (Intel Xeon).", "r²SCAN+rVV10 relaxation (15 atoms, 16 k-points, 5 steps): 9 s on 4 vCPUs (AMD EPYC).", "r²SCAN+rVV10 single point with band energies (15 atoms, 25 k-points, bands at 35 k-points): 7 s on 16 vCPUs (Intel Xeon).", "r²SCAN+rVV10 single point with band energies (15 atoms, 25 k-points, bands at 3 k-points): 8 s on 4 vCPUs (Intel Xeon).", "Together these used 6.3 vCPU-minutes."]}}